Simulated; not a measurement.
{"formula": "Zr5Ga2Se2", "space_group": "Cmce", "property": "optical response and colour of a metal", "method": {"name": "r²SCAN", "program": "dft", "known_error": "In our tests on 21 metals, its reflectance near 633 nm missed the measured one by 4 percentage points in the median, but by 19 to 28 in copper, TiN and AuAl₂, and in an earlier test by 38 in VN."}, "notes": ["The spectrum is that of independent particles, without local fields or spin–orbit coupling. The free electrons' damping isn't calculated, but taken as 0.1 eV. The transitions between bands are smeared by 0.1 eV, and their lifetimes, which would smooth peaks and dips, are left out.", "A reflectance is a flat surface's at normal incidence, and the colour is that of its mirror reflection in daylight. They and ε are means over polarisations. The film is free-standing and has that mean ε, and the sunlight is AM1.5G. The sphere is far smaller than the wavelength, and a value for a range is a mean over photon energy.", "The lowest plasmon is taken as the first energy at which ε₁ rises through zero with an ε₂ under 2, or under 5 if that zero is sharp. The strongest peak of energy loss can lie far higher. Over 8 eV ε₁ often grazes zero, so the plasmon can be many eV wide, and another zero could have counted. Its energy hasn't been tested against measurement."], "structure": {"cell": {"a": 13.705, "b": 7.226, "c": 7.148}, "sites": [["Zr", "4a", 0, 0, 0], ["Zr", "16g", 0.1355, 0.1675, 0.3338], ["Ga", "8f", 0, 0.1277, 0.6273], ["Se", "8d", 0.2015, 0, 0]], "relaxed_in": "r²SCAN", "starting_structure": "a guess, made by putting other elements into another crystal's structure, and relaxing or resizing it with learned potentials"}, "values": {"unscreened_plasma_energy_of_free_electrons_eV": 1.97, "least_unscreened_plasma_energy_over_polarisations_eV": 1.86, "polarisation_of_plasmon_and_onset": "along a", "lowest_plasmon_eV": 18.3, "interband_onset_eV": null, "reflectance_percent": {"450 nm": 45, "550 nm": 47, "633 nm": 48, "650 nm": 48}, "permittivity_at_633_nm": {"ε1": 2.9, "ε2": 16}, "interband_ε2": {"0.5 eV": 74, "0.75 eV": 46, "1 eV": 34, "1.25 eV": 26, "1.5 eV": 21, "2 eV": 16, "3 eV": 12, "5 eV": 9.3}, "colour_CIELAB": {"L*": 75, "a*": 0, "b*": 2, "C*": 2}, "sunlight_absorbed_by_an_opaque_piece_percent": 47, "daylight_through_a_10_nm_film_percent": 28, "width_of_hyperbolic_range_eV": 0.0, "absorption_of_a_small_sphere_in_water_um2_per_um3": {"400 to 700 nm": 16, "700 to 1350 nm": 6.0}, "mean_interband_ε2_from_800_to_2500_nm": 37}, "ground_state": {"method": "r²SCAN", "program": "dft", "energy_above_hull_meV_per_atom": 7, "magnetic_order": "none"}, "notes_on_the_results": {"notes": ["The free electrons' plasma energy is 1.97 eV (2.2 along a, 1.9 along b and 1.9 along c). The plasmon is given for light polarised along a, where the crystal conducts best. That polarisation's ε₁ first rises through zero at 1.47 eV, but with an ε₂ of 19 that is too damped to count as a plasmon. The lowest zero that is sharp, or has little loss, is the plasmon at 18.30 eV.", "For light polarised along a, the ε₂ of the transitions between bands is already over 1 at 0.3 eV, the lowest energy that is looked at, so no onset is given. A clear window, in which it stays under 1 just above the plasmon, is looked for only where the plasmon lies under 5 eV.", "At 633 nm, depending on the polarisation, it reflects 49% along a, 48% along b and 46% along c, a contrast of 3 points.", "The absorption of a small sphere of it in water has no strong, clear peak between 0.5 and 5 eV, but rises to 49 μm² per μm³ by 5 eV. The sphere's plasmon needs ε₁ near −3.5 and a small ε₂.", "From 0.3 eV, the lowest energy that is looked at, to 1.80 eV, ε₁ is negative for one polarisation and positive for another, and that is the widest of several such stretches. But to count as hyperbolic it has to be larger in size than ε₂ in both, and no such range is 0.05 eV wide. Within that stretch it comes nearest at 0.36 eV, where ε is −27 + 124i along a, 2.5 + 90i along b and 43 + 80i along c."]}, "run_times": {"this_property": ["r²SCAN single point with independent-particle optics (18 atoms, 180 k-points, 90-point k-mesh for the optics, 272 bands, k·p interpolation between the k-points): 77 s on 16 vCPUs (AMD EPYC)."]}}